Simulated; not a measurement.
{"formula": "Sr2Au7Zn12", "space_group": "P-6", "property": "orbital make-up of the electronic states", "method": {"name": "r²SCAN, with Löwdin's projections of the states", "program": "our DFT code", "known_error": "In our tests on 61 crystals, our DFT code and VASP agreed within 0.05 eV on a centre and 1 point on a share nine times in ten, but another choice of orbitals often changes a share by 10 to 60% of itself, and typically moves a centre by 0.1 eV, or by 0.3 for an early metal's d and 0.7 for a metal's p."}, "notes": ["Our DFT code projects the states on free atoms' orbitals, made orthogonal by Löwdin's method, and our own script averages over energy, so counts and shares are approximate.", "A shell's centre is the mean energy of the middle 80% of its filled states, over all its element's atoms, and its marks are the means around their 10% and 90% points. Its count includes its share of the bonds, so a formally empty shell has one too.", "In our tests against measurement (in arXiv:1505.05245 and arXiv:2007.11150), r²SCAN put the d states of Zn and Cd 1.6 to 3.2 eV too high.", "Energies are from the Fermi level, and states are counted down to −12 eV, or −17 for Zn 3d. A shell may have gaps between its marks, so its centre is a mean and needn't be a level. Weight in a distant band can pull a mark far out, and the centre too.", "Densities of states are of both spins, and are converged to about 5%, except beside narrow peaks and in dips. Those at the Fermi level are averaged over about 0.1 eV, so beside a steep edge they take in its tail.", "The empty d shell of Sr is projected on for the shares, and not for the counts.", "The d shell of Sr is wide enough to take in part of the neighbours' states, so its weight at the Fermi level can be too high.", "These states are calculated without spin–orbit coupling, which would split Au 5d."], "caution": "Some of these results are doubtful; see the notes after them.", "values": {"filled_shells": {"Au 5d": {"electrons_per_atom": 9.8, "centre_eV": -5.07, "lower_mark_eV": -6.9, "upper_mark_eV": -4.1}, "Zn 3d": {"electrons_per_atom": 10.0, "centre_eV": -7.6, "lower_mark_eV": -8.1, "upper_mark_eV": -6.8}}, "states_at_the_fermi_level_per_eV_per_atom": 0.3, "mean_states_per_eV_per_atom_in_ranges_from_the_fermi_level": {"−1.5 to 0 eV": 0.3, "−0.3 to 0 eV": 0.29, "0 to 0.3 eV": 0.3, "0 to 1.5 eV": 0.27}, "shares_at_the_fermi_level_percent": {"Sr 4d": 15, "Au 5d": 6, "Zn 3d": 1, "the rest": 78}, "states_at_the_fermi_level_per_eV_per_atom_of_its_element": {"Sr 4d": 0.48, "Au 5d": 0.053, "Zn 3d": 0.006}}, "structure": {"cell": {"a": 10.11, "c": 4.263}, "sites": [["Sr", "1a", 0, 0, 0], ["Sr", "1d", "1/3", "2/3", 0.5], ["Au", "1e", "2/3", "1/3", 0], ["Au", "3j", 0.0283, 0.4689, 0], ["Au", "3k", 0.2473, 0.2419, 0.5], ["Zn", "3j", 0.1536, 0.7688, 0], ["Zn", "3j", 0.3748, 0.2013, 0], ["Zn", "3k", 0.0122, 0.2878, 0.5], ["Zn", "3k", 0.5558, 0.4129, 0.5]], "relaxed_in": "r²SCAN", "starting_structure": "a calculated one from the Alexandria database"}, "ground_state": {"method": "r²SCAN", "program": "our DFT code", "energy_above_hull_meV_per_atom": 18, "magnetic_order": "none"}, "notes_on_the_results": {"notes": ["Within 1.5 eV of the Fermi level the density of states, per eV and atom and averaged over about 0.1 eV, is highest (0.37) at +0.65 eV. Within 1.5 eV of the Fermi level it is lowest (0.18) at +1.25 eV.", "The rest of the states lies in shells that aren't named, such as most elements' outer s, or in no orbital, as between the atoms. At the Fermi level it is so large that the named shells are a poor description. Most metals' empty p shells aren't projected on, so their neighbours' counts and shares take in part of that weight."]}, "run_times": {"this_property": ["Our DFT code, r²SCAN single point with density of states, 2 runs (21 atoms, 128 k-points, 1,024-point k-mesh for the density of states): 1.9 to 3.2 min each on 16 vCPUs (Intel Xeon).", "Of these, the runs added for the analysis of the shells (methods run: r²SCAN) used 30 vCPU-minutes.", "Of these, the runs added for the analysis of the Fermi level (methods run: r²SCAN) used 51 vCPU-minutes.", "A calculation may also rest on runs that weren't added for it."]}}